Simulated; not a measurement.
{"formula": "HgCdS2", "space_group": "P3m1", "property": "electronic permittivity and Born charges", "method": {"name": "HSE06 perturbation theory, with the ions held, on the structure from r²SCAN+rVV10", "program": "dft", "known_error": "In our tests of HSE06 on 19 crystals without moments, the electronic permittivity was typically 2% from the measured one, and at worst 35% too low."}, "notes": ["The indices and the reflectance, at normal incidence, hold well below the gap and above the vibrations, and the polarisability is by Clausius and Mossotti's relation. A single permittivity is a mean over directions, and the single index and the reflectance follow from the mean electronic permittivity. The principal indices are listed lowest first, and the birefringence is their spread.", "Tensors have x along a and y in the plane of a and b, and a Born tensor is that of the atom at its site's listed position, with a row for each direction of the field. An element's sites are numbered in the structure's order.", "The structure's stability wasn't tested in HSE06.", "The values leave out spin–orbit coupling.", "The remaining notes are on the crystal's structure and ground state.", "Without spin–orbit coupling, a narrow gap in r²SCAN+rVV10 of a compound of Sb, Te, Hg or Tl can be too wide as well as too narrow."], "caution": "Some of these results are doubtful; see the notes after them.", "values": {"electronic_permittivity": 6.27, "refractive_index": 2.5, "principal_refractive_indices": [2.487, 2.513, 2.513], "birefringence": 0.026, "reflectance_below_the_gap": 0.184, "electronic_polarisability_Å3_per_formula_unit": 15.4, "electronic_permittivity_tensor": [[6.31, 0, 0], [0, 6.31, 0], [0, 0, 6.18]], "born_charges_e": [{"site": "Hg", "mean": 2.63, "tensor": [[2.71, 0, 0], [0, 2.71, 0], [0, 0, 2.49]]}, {"site": "Cd", "mean": 2.23, "tensor": [[2.12, 0, 0], [0, 2.12, 0], [0, 0, 2.43]]}, {"site": "S1", "mean": -2.27, "tensor": [[-2.16, 0, 0], [0, -2.16, 0], [0, 0, -2.48]]}, {"site": "S2", "mean": -2.59, "tensor": [[-2.67, 0, 0], [0, -2.67, 0], [0, 0, -2.44]]}]}, "structure": {"cell": {"a": 4.159, "c": 6.765}, "sites": [["Hg", "1a", 0, 0, 0], ["Cd", "1b", "1/3", "2/3", 0.497], ["S", "1a", 0, 0, 0.378], ["S", "1b", "1/3", "2/3", 0.8727]], "relaxed_in": "r²SCAN+rVV10", "starting_structure": "a calculated one, made by putting other elements into a structure from the Materials Project or the Crystallography Open Database and relaxing it with the learned potential PET-OMat"}, "ground_state": {"method": "r²SCAN+rVV10", "program": "dft", "energy_above_hull_meV_per_atom": 25, "magnetic_order": "none"}, "notes_on_the_results": {"notes": ["Those differ slightly, which adds to the error of any difference between the runs, and can by itself fail a check.", "The field's first k-mesh was too coarse, so HSE06's response is from a finer one.", "Where the gap without exact exchange is narrow or closed, as it is here, HSE06's electronic permittivity can be far off."]}, "run_times": {"this_property": ["HSE06 single point (4 atoms, 108 k-points): 11 s on 16 vCPUs (AMD EPYC).", "HSE06 DFPT permittivity and Born charges with their ground state (4 atoms, 108 k-points): 3.0 min on 16 vCPUs (AMD EPYC).", "HSE06 DFPT permittivity and Born charges with their ground state (4 atoms, 375 k-points, further k-points of its own for the field's response): 84 s on 32 vCPUs (AMD EPYC).", "Together these used 97 vCPU-minutes."]}}